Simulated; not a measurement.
{"formula": "La2W2Si2C", "space_group": "C2/m", "property": "surface energy and work function", "of": {"face": "(1 0 0)", "termination": "half a plane of C, with La at 0.71 Å beneath it as cut"}, "method": {"name": "r²SCAN on a slab", "program": "dft", "known_error": "In our r²SCAN tests, work functions were 0.2 eV too low on average and up to 0.7 (37 faces of 16 crystals), and five elements' mean surface energies within 21% of measurement; compounds' are untested."}, "notes": ["The surface stress is rough: in our test on one face of a metal, it went from 0.8 to 1.9 N/m with the mesh and the thickness.", "The cut leaves half of one plane on each side, and a face that ends in a whole plane can have very different values.", "The slab is bare and stoichiometric. A learned potential (PET-OMat) chose its cut and starting positions, from which r²SCAN relaxed it. A reconstruction may have been missed, and no other thickness was tried.", "The values leave out spin–orbit coupling."], "values": {"surface_energy_J_per_m2": 1.87, "work_function_eV": 2.81, "tensile_surface_stress_averaged_over_directions_N_per_m": 0.8, "outer_atoms_move_out_from_slab_middle_A": {"C": -0.52}}, "structure": {"cell": {"a": 11.303, "b": 3.997, "c": 7.497, "beta": 126.32}, "sites": [["La", "4i", 0.4217, 0, 0.6953], ["W", "4i", 0.2053, 0, 0.0752], ["Si", "4i", 0.1382, 0, 0.6827], ["C", "2a", 0, 0, 0]], "relaxed_in": "r²SCAN", "starting_structure": "a calculated one from the Alexandria database", "slab": {"atoms": 42, "thickness_A": 13.7, "surface_cell": {"a": 7.5, "b": 7.99, "gamma": 90.0}}}, "ground_state": {"method": "r²SCAN", "program": "dft", "energy_above_hull_meV_per_atom": 12, "magnetic_order": "none"}, "notes_on_the_results": {"notes": ["The cut breaks 20.0 La–W (3.40 to 3.48 Å), 13.3 La–Si (3.20 Å), 6.7 La–C (2.76 Å), 3.3 La–La (3.80 Å) and 3.3 W–C (2.04 Å) bonds per nm², for the two new faces together.", "Another cut of this face gives 1.93 J/m², as the mean of its two sides.", "Another cut of this face gives 1.85 J/m², as the mean of its two sides."]}, "run_times": {"this_property": ["The learned potential PET-OMat, first guess at the structure, which DFT may not use (7 atoms): 7 s on 4 vCPUs (AMD EPYC).", "The learned potential PET-OMat, screening and relaxations of candidate slabs, 3 runs (at most 112 atoms): from 40 s (1 face) to 1.8 min (14 faces) on 16 vCPUs, summing to 3.2 min.", "r²SCAN relaxation in a fixed cell, 6 runs (cell with vacuum): from 33 s (21 atoms, 50 k-points, 7 steps) to 2.1 min (42 atoms, 25 k-points, 6 steps) on 16 vCPUs, summing to 8.2 min.", "r²SCAN single point, 12 runs: from 29 s (14 atoms, 840 k-points) to 1.9 min (42 atoms, 63 k-points, cell with vacuum) on 16 vCPUs, summing to 13 min.", "Together these used 6.4 vCPU-hours.", "These runs were for 6 cuts of its faces together."]}}